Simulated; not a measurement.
{"formula": "MgCuAl3", "space_group": "Pnma", "property": "optical response and colour of a metal", "method": {"name": "r²SCAN", "program": "dft", "known_error": "In our tests on 21 metals, its reflectance near 633 nm missed the measured one by 4 percentage points in the median, but by 19 to 28 in copper, TiN and AuAl₂, and in an earlier test by 38 in VN."}, "notes": ["The spectrum is that of independent particles, without local fields or spin–orbit coupling. The free electrons' damping isn't calculated, but taken as 0.1 eV. The transitions between bands are smeared by 0.1 eV, and their lifetimes, which would smooth peaks and dips, are left out.", "A reflectance is a flat surface's at normal incidence, and the colour is that of its mirror reflection in daylight. They and ε are means over polarisations. The film is free-standing and has that mean ε, and the sunlight is AM1.5G. The sphere is far smaller than the wavelength, and a value for a range is a mean over photon energy.", "r²SCAN puts the filled d bands of Cu too high, so any transitions from them begin too low, in a true metal by some tenths of an eV.", "The lowest plasmon is taken as the first energy at which ε₁ rises through zero with an ε₂ under 2, or under 5 if that zero is sharp. The strongest peak of energy loss can lie far higher. Over 8 eV ε₁ often grazes zero, so the plasmon can be many eV wide, and another zero could have counted. Its energy hasn't been tested against measurement."], "values": {"unscreened_plasma_energy_of_free_electrons_eV": 5.43, "least_unscreened_plasma_energy_over_polarisations_eV": 4.26, "polarisation_of_plasmon_and_onset": "along b", "lowest_plasmon_eV": 14.77, "interband_onset_eV": null, "reflectance_percent": {"450 nm": 77, "550 nm": 73, "633 nm": 72, "650 nm": 72}, "permittivity_at_633_nm": {"ε1": -16, "ε2": 42}, "interband_ε2": {"0.5 eV": 70, "0.75 eV": 65, "1 eV": 62, "1.25 eV": 62, "1.5 eV": 50, "2 eV": 41, "3 eV": 15, "5 eV": 3.3}, "plasmonic_quality_−ε1/ε2_at_633_nm": 0.38, "colour_CIELAB": {"L*": 88, "a*": 1, "b*": -2, "C*": 3}, "sunlight_absorbed_by_an_opaque_piece_percent": 26, "daylight_through_a_10_nm_film_percent": 10, "width_of_hyperbolic_range_eV": 0.0, "absorption_of_a_small_sphere_in_water_um2_per_um3": {"400 to 700 nm": 7.2, "700 to 1350 nm": 2.5}, "mean_interband_ε2_from_800_to_2500_nm": 62}, "structure": {"cell": {"a": 7.998, "b": 3.879, "c": 10.824}, "sites": [["Mg", "4c", 0.1648, 0.25, 0.0137], ["Cu", "4c", 0.1429, 0.25, 0.63], ["Al", "4c", 0.0483, 0.25, 0.4137], ["Al", "4c", 0.3317, 0.25, 0.2832], ["Al", "4c", 0.4219, 0.25, 0.7151]], "relaxed_in": "r²SCAN", "starting_structure": "a calculated one from the Alexandria database"}, "ground_state": {"method": "r²SCAN", "program": "dft", "energy_above_hull_meV_per_atom": 41, "magnetic_order": "none"}, "notes_on_the_results": {"notes": ["The free electrons' plasma energy is 5.43 eV (4.3 along a, 6.9 along b and 4.7 along c). The plasmon is given for light polarised along b, where the crystal conducts best. With the transitions between bands, the lowest plasmon lies at 14.77 eV, where that polarisation's ε₁ rises through zero and ε₂, with the free electrons' part, is 0.26.", "For light polarised along b, the ε₂ of the transitions between bands is already over 1 at 0.3 eV, the lowest energy that is looked at, so no onset is given. A clear window, in which it stays under 1 just above the plasmon, is looked for only where the plasmon lies under 5 eV.", "At 633 nm, depending on the polarisation, it reflects 72% along a, 71% along b and 73% along c, a contrast of 2 points.", "The absorption of a small sphere of it in water has no strong, clear peak between 0.5 and 5 eV, but rises to 88 μm² per μm³ by 5 eV. The sphere's plasmon needs ε₁ near −3.5 and a small ε₂.", "From 0.54 eV to 1.66 eV, ε₁ is negative for one polarisation and positive for another. But to count as hyperbolic it has to be larger in size than ε₂ in both, and no such range is 0.05 eV wide. Within that stretch it comes nearest at 0.72 eV, where ε is 17 + 72i along a, −65 + 66i along b and −4.2 + 83i along c."]}, "run_times": {"this_property": ["r²SCAN single point with independent-particle optics (20 atoms, 192 k-points, 96-point k-mesh for the optics, 180 bands, k·p interpolation between the k-points): 61 s on 16 vCPUs (AMD EPYC)."]}}